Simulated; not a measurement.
{"formula": "YMg6Ni6", "space_group": "Immm", "property": "Bader charges", "method": {"name": "r²SCAN, with Bader's analysis of the density", "program": "our DFT code", "known_error": "In our tests on over 100 crystals, our DFT code's and VASP's mean charges of an element differed by 0.01 e in the median, and by about 0.3 e at most, in perchlorates, where our DFT code's match a calculation with all the electrons."}, "notes": ["Sites are numbered by element in the order of the structure's list, and are given only where an element's atoms differ by 0.05 e or more.", "A Bader charge is not an oxidation state: in a salt it's usually smaller, and in an alloy it also counts how the atoms share the space.", "Our own script averages the atoms' charges, and gives any maximum of the density on a bond between two like atoms of a non-metal or metalloid to those atoms.", "Electrons between the atoms, as in an electride, count as an atom's unless the density has a maximum there."], "values": {"mean_charges_e": {"Y": 1.44, "Mg": 1.43, "Ni": -1.67}, "charges_of_unlike_sites_e": {"Mg1": 1.37, "Mg2": 1.45, "Mg3": 1.47, "Ni1": -1.6, "Ni2": -1.71}, "mean_basin_volumes_Å3": {"Y": 17.0, "Mg": 6.7, "Ni": 23.5}}, "structure": {"cell": {"a": 5.083, "b": 8.719, "c": 8.937}, "sites": [["Y", "2a", 0, 0, 0], ["Mg", "4g", 0, 0.3343, 0], ["Mg", "4i", 0, 0, 0.3471], ["Mg", "4j", 0.5, 0, 0.1904], ["Ni", "4h", 0, 0.2697, 0.5], ["Ni", "8k", 0.25, 0.25, 0.25]], "relaxed_in": "r²SCAN", "starting_structure": "a calculated one from the Alexandria database"}, "ground_state": {"method": "r²SCAN", "program": "our DFT code", "energy_above_hull_meV_per_atom": 82, "magnetic_order": "none"}, "run_times": {"this_property": ["Our DFT code, r²SCAN single point with Bader charges (13 atoms, 500 k-points): 21 s on 16 vCPUs (Intel Xeon)."]}}